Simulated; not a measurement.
{"formula": "CrMnRu4", "space_group": "Amm2", "property": "magnetic moments under pressure", "method": {"name": "r²SCAN, from cells of slightly less and more volume with the shape and atoms relaxed, at 0 K", "program": "dft", "known_error": "In our tests of r²SCAN on three strongly magnetic metals, the net moment's fall with pressure was within 12% of the measured one in two of them, but three times too small in YFe₂, and in 29 crystals whose d ln m/d ln V was 1 or more, another meta-GGA found no magnetic order in half, and typically differed by a factor of two in the rest."}, "notes": ["r²SCAN can give V, Cr or Mn moments that are too large, or that the real metal lacks, and may then make it far too soft. In one test, on ten metals in which a third or more of the atoms were of those elements and had at least 1 μB, three bulk moduli were 24 to 43% below the measured ones, and the rest within 18%.", "The remaining notes are on the crystal's structure and ground state.", "r²SCAN puts the magnetic metals Cr, Fe and Co too low in energy beside many of their compounds, so one that has been made can seem unstable, most of all where that element is among its competing phases.", "r²SCAN can give a metal moments that are too large, or that the real one lacks, and can choose the wrong order."], "values": {"log_moment_slope_with_log_volume": 1.73, "hydrostatic_bulk_modulus_GPa": 228}, "structure": {"cell": {"a": 4.255, "b": 2.72, "c": 13.856}, "sites": [["Cr", "2a", 0, 0, 0], ["Mn", "2b", 0.5, 0, 0.2169], ["Ru", "2a", 0, 0, 0.3311], ["Ru", "2a", 0, 0, 0.6693], ["Ru", "2b", 0.5, 0, 0.5491], ["Ru", "2b", 0.5, 0, 0.8876]], "relaxed_in": "r²SCAN", "starting_structure": "a calculated one from the Alexandria database"}, "ground_state": {"method": "r²SCAN", "program": "dft", "energy_above_hull_meV_per_atom": 90, "magnetic_order": "antiferromagnetic"}, "notes_on_the_results": {"notes": ["With 2% less and more volume (steps of 0.02 in ln V), and the shape and atoms relaxed, in the same magnetic order, the pressure changes by +4.77 and −4.34 GPa, which is a bulk modulus of 228 GPa. Each 1% of volume changes a by 0.32%, b by 0.36% and c by 0.32%.", "The integral of the spin density's size, which is 1.15 μB per atom, changes by −3.58% when squeezed and by +3.34% when stretched, so d ln m/d ln V is 1.73."]}, "run_times": {"this_property": ["r²SCAN relaxation in a fixed cell, 9 runs (12 atoms, 594 k-points, spin-polarised): from 2.3 min to 4.3 min (both of those: 4 steps) on 16 vCPUs (Intel Xeon), summing to 28 min."]}}